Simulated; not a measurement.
{"formula": "Cr2AmF12", "space_group": "P-1", "property": "refractive index and optical absorption", "method": {"name": "r²SCAN+U+rVV10 by independent particles, moved to HSE06's gap, without excitons, local fields, phonons or spin–orbit coupling", "program": "dft", "known_error": "We have no test on magnets, and in our tests on 54 other crystals with direct gaps over 1.2 eV, it missed the refractive index measured below the gap by 3% on average."}, "notes": ["Spin–orbit coupling, which is left out, splits a partly filled f shell, and may change the gap and this spectrum markedly.", "HSE06 can hold up moments and open a false gap in a compound that is really a metal, as many with one d electron or a mixed valence are.", "The onsets share the error of HSE06's gap. We have no test on such magnets, and in our tests on four magnetic dioxides of actinides HSE06 missed the measured gap by 0.3 eV on average.", "Coordinates of k are in the reciprocal axes of the conventional cell.", "The remaining notes are on the crystal's structure and ground state.", "Nearly all the compounds of Am from which the hull is built are copies of like elements' compounds, so a missing competing phase is likelier than usual.", "A partly filled 5f shell has several states in r²SCAN, and a calculation can end in one that is up to 0.1 eV per atom above the lowest, with another gap and another ranking of the magnetic orders. In our tests against measurement, r²SCAN bound trivalent americium too weakly, by about 0.8 eV for each Am atom, and tetravalent by 0.4. So it can make americium divalent where it really isn't.", "The ground state's moments on americium are the spins alone, without the orbital moments that spin–orbit coupling brings. In trivalent americium, the usual kind, the orbital moment cancels the spin, so americium may really have no moment.", "r²SCAN puts the filled 5f levels of americium too high and the empty ones too low, so the real gap may be much wider than r²SCAN's, as it was by 1.5 to 2 eV in our tests of three dioxides.", "r²SCAN+U+rVV10 can choose the wrong magnetic order, or give one to a crystal that really has none."], "caution": "The crystal's structure or ground state is in some doubt; see the notes after the results.", "structure": {"cell": {"a": 4.975, "b": 5.771, "c": 8.242, "alpha": 98.73, "beta": 86.5, "gamma": 123.84}, "sites": [["Cr", "2i", 0.2049, 0.4718, 0.726], ["Am", "1a", 0, 0, 0], ["F", "2i", 0.0651, 0.7302, 0.4356], ["F", "2i", -0.1334, 0.2341, 0.8791], ["F", "2i", 0.0638, 0.7029, 0.7983], ["F", "2i", 0.3076, 0.2273, 0.7607], ["F", "2i", 0.4945, 0.3104, 0.0782], ["F", "2i", 0.5216, 0.6971, 0.6124]], "relaxed_in": "r²SCAN+U+rVV10 (U = 1 eV on Cr)", "starting_structure": "a guess, made by putting other elements into another crystal's structure, with its cell estimated from like compounds, by learned potentials and a fit to DFT's volumes"}, "values": {"refractive_index_at_long_wavelengths": 1.86, "electronic_permittivity": 3.47, "refractive_index_at_589_nm": 1.38, "refractive_index_at_589_nm_by_polarisation": {"at 54° from a": 0.89, "at 37° from c": 1.27, "at 39° from a": 2.01}, "birefringence_at_long_wavelengths": 0.335, "birefringence_at_589_nm": 1.124, "abbe_number": null, "onset_of_direct_absorption_at_1_per_μm_eV": 1.9, "onset_above_band_gap_eV": 0.04, "onset_of_direct_absorption_at_10_per_μm_eV": 1.93, "direct_absorption_at_589_nm_per_μm": 23, "efficiency_of_an_ideal_solar_cell_0.5_μm_thick_by_direct_absorption_percent": 23.6}, "ground_state": {"method": "r²SCAN+U+rVV10", "program": "dft", "energy_above_hull_meV_per_atom": 45, "magnetic_order": "ferromagnetic", "kind_of_order_is_decided_in_this_method": false}, "notes_on_the_results": {"notes": ["Every transition is moved up by 1.57 eV, which makes the least direct gap 1.90 eV, as in HSE06. The band gap in HSE06 is 1.85 eV, and without phonons nothing is absorbed between the two.", "The transition across r²SCAN+U+rVV10's least direct gap, at a point near k = (0.16, 0.32, 0), is weak: its Kane energy 2|p|²/m is 0.02 eV, as a mean over polarisations. No transition at that point up to 3.0 eV higher has a mean Kane energy of 1 eV. But absorption is strong just above that gap, so the transition across the least direct gap doesn't describe the edge.", "The polarisations' onsets lie close together: their spread, from where one reaches 1 per μm to where all do, is 0.03 eV.", "Up to 9 eV, the mean ε₂, smoothed by 0.1 eV, has 6 peaks, of which the lowest in energy and the most prominent are 4.0 at 2.0 eV, 0.36 at 3.8 eV, 1.6 at 5.8 eV and 2.8 at 8.4 eV.", "Light of 589 nm lies above the direct gap, so the index there is the real part of a complex one, which we haven't tested and which can change fast with the wavelength. The mean index doesn't rise from 656 nm to 486, where it is 2.69 and 1.27, so it has no Abbe number.", "The mean indices, the absorption, its onsets and the efficiency are from n and k averaged over the three principal polarisations, whose permittivities are the eigenvalues of the complex tensor. The electronic permittivity is the mean of those eigenvalues in the static limit, and so needn't be the mean index squared. At 589 nm the three polarisations have indices of 0.90, 1.25 and 2.00, and coefficients 4πk/λ of 56, 4.9 and 8.5 per μm. The principal polarisations aren't all linear here, so their indices differ from those of linear ones, which give the birefringence. Where the polarisations differ much, a real film or powder can be far from their mean, depending on its grains' size and orientation. For the first polarisation, ε₁ is negative, and a flat face would reflect 65% of the light, so the coefficient says how fast light dies away inside the crystal, and not how much of a beam is absorbed. Strong transitions at lower photon energies push at least one polarisation's ε₁ near or below zero there. Local fields and those transitions' lifetimes would move and weaken that resonance, so the values at this wavelength are only rough.", "Sunlight (AM1.5G) offers 18.2 mA/cm² above the band gap of 1.85 eV, of which a film 500 nm thick on a mirror, with no reflection at its front, absorbs 16.5. With only the radiative loss of a perfect absorber with that gap, a film's efficiency would be 23.6%. That is as uncertain as the absorption near the edge.", "The shift exceeds the gap that it corrects, so the strength of the absorption near the edge is uncertain. Where that absorption is strong, the index is uncertain too, even at long wavelengths. In a magnet one shift for all transitions is crude, and those within an ion's own shell, which colour many such crystals, are missing. Local fields would lower the index and the absorption most for light polarised perpendicular to its layers. In our tests on four layered semiconductors, that index less the one within the layers was 0.2 to 0.6 too high, so a large birefringence may be half the real one, and a small one many times too small or of the wrong sign. With Am, spin–orbit coupling could lower the edge by anything from almost nothing to about 1.2 eV, and no value from this spectrum is corrected for that. If p, d or f levels of Am form a band edge, spin–orbit coupling mixes them, which can brighten a weak or forbidden transition, though not one that parity forbids. r²SCAN+U+rVV10 misplaces the f levels of Am, so the transitions from or to them are unreliable.", "The remaining notes are on the crystal's structure and ground state.", "The crystal's relaxation moved far from the starting structure.", "The magnetic order is undecided, since the lowest states are too close to rank with confidence.", "The gap depends on the order: in r²SCAN+U+rVV10 and on the same k-points, another state, with opposed spins and no net moment, has a gap that is 0.08 eV wider."]}, "run_times": {"this_property": ["HSE06 single point with band energies, 2 runs (15 atoms, 40 k-points, bands at 6 k-points, spin-polarised): 5.1 to 5.5 min each on 16 vCPUs (Intel Xeon).", "PBEsol+U single point, 4 runs (15 atoms, 18 k-points, spin-polarised): 8 to 10 s each on 4 vCPUs (AMD EPYC), summing to 36 s.", "PBEsol+U search for the lowest filling of the orbitals (15 atoms, 18 k-points, spin-polarised, light settings): 27 s on 4 vCPUs (AMD EPYC).", "r²SCAN+U+rVV10 single point with independent-particle optics, 2 runs (15 atoms, 224 k-points, spin-polarised): 99 s (1 k-point for the optics, 40 empty bands) and 31 min (66 empty bands, k·p interpolation between the k-points) on 16 vCPUs (Intel Xeon).", "Together these used 12 vCPU-hours."]}}